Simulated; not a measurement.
{"formula": "RaAs", "space_group": "P-62m", "property": "relaxed structure and formation energy", "method": {"name": "r²SCAN+rVV10", "program": "dft", "known_error": "On compounds with a large volume per atom in our tests, it missed measured formation enthalpies by 0.06 eV per atom and volumes by 1.7% on average."}, "notes": ["A learned potential took the relaxation's first steps, and DFT finished it. No distortion of lower symmetry was looked for, except any that an order of spins or orbitals brings, so the crystal may be unstable against one.", "The values with spin–orbit coupling rest on a further run, with no atom moved. All the others leave it out.", "The hull is built from a list of measured and predicted phases of these elements, in the same method. Most of those were relaxed by a learned potential and then loosely by DFT, which in a few left the potential's cell as it was.", "A label such as Ra1 counts that element's sites, in the structure's order.", "The formation energy is relative to bcc Ra and grey As.", "Nearly all the compounds of Ra from which the hull is built are copies of like elements' compounds, so a missing competing phase is likelier than usual.", "Radium has no stable isotope, so this crystal is radioactive."], "caution": "Some of these results are doubtful; see the notes after them.", "values": {"formation_energy_eV_per_atom": -1.138, "energy_above_hull_meV_per_atom": 14, "cohesive_energy_eV_per_atom": 3.51, "band_gap_eV": 0.34, "gap_is_direct": true, "least_direct_gap_eV": 0.34, "density_g_per_cm3": 6.44, "volume_Å3_per_atom": 38.81, "magnetic_order": "none", "formation_energy_with_spin_orbit_eV_per_atom": -1.142, "band_gap_with_spin_orbit_eV": 0.29, "least_direct_gap_with_spin_orbit_eV": 0.29, "dimensions_of_bonding": 3, "is_polar": false, "nearest_neighbours_Å": {"As–As": 2.48, "Ra–As": 3.38}, "neighbours": {"Ra1": "6 As (4 at 3.38 and 2 at 3.45 Å)", "Ra2": "6 As (2 at 3.45 and 4 at 3.54 Å)", "As1": "1 As at 2.48 Å and 6 Ra at 3.45 Å", "As2": "1 As at 2.57 Å and 6 Ra (3 at 3.38 and 3 at 3.54 Å)"}, "lowest_mixture_of_other_formulas": [{"formula": "Ra5As4", "space_group": "Cmce", "share_of_atoms": 0.562, "formation_energy_eV_per_atom": -1.208, "structure_is_by_analogy": true}, {"formula": "Ra3As4", "space_group": "Fdd2", "share_of_atoms": 0.438, "formation_energy_eV_per_atom": -1.081, "structure_is_by_analogy": true}], "energy_above_that_mixture_meV_per_atom": 14}, "structure": {"cell": {"a": 8.938, "c": 6.73}, "sites": [["Ra", "3f", 0.3035, 0, 0], ["Ra", "3g", 0.6397, 0, 0.5], ["As", "2e", 0, 0, 0.3155], ["As", "4h", "1/3", "2/3", 0.1909]], "relaxed_in": "r²SCAN+rVV10", "before_relaxation": {"source": "a guess, made by putting other elements into another crystal's structure, with its cell estimated from like compounds, by learned potentials and a fit to DFT's volumes", "space_group": "P-62m", "cell": {"a": 9.134, "c": 6.747}, "sites": [["Ra", "3f", 0.3166, 0, 0], ["Ra", "3g", 0.6508, 0, 0.5], ["As", "2e", 0, 0, 0.3163], ["As", "4h", "1/3", "2/3", 0.1894]]}}, "notes_on_the_results": {"notes": ["With a gap as narrow as this crystal's, r²SCAN+rVV10 can put the wrong valley lowest, as it does in Ge.", "Through its 6 As, each Ra shares edges with 12 Ra, and corners with 6 Ra (Ra–As–Ra 163 to 166°).", "An estimate puts this formula's other structure higher. It rests on a stored DFT result in the DFT code's r²SCAN, shifted by a fit to the scale of the DFT code's r²SCAN+rVV10. Only the shift depends on a structure that a learned potential relaxed.", "The relaxed crystal is itself among the listed phases, one built by analogy with a form of SrAs.", "No moments survive from a start with parallel spins.", "The band gap is direct, at A.", "Spin–orbit coupling changes the gap by at most a third, and on average narrows the direct gaps by under a third of the least one, so the bands are taken not to be inverted by it.", "In r²SCAN+rVV10, a gap as narrow as this crystal's is often half the real one, or less."]}, "run_times": {"relaxation_and_ground_state": ["The learned potential PET-MAD, first guess at the structure, which DFT may not use (12 atoms): 9 s on 4 vCPUs (AMD EPYC).", "r²SCAN+rVV10 single point, 2 runs (12 atoms, 36 k-points): 49 s and 3.0 min (spin-polarised) on 4 vCPUs (Intel Xeon).", "r²SCAN+rVV10 relaxation, 2 runs (12 atoms): 67 s (150 k-points, 2 steps) and 2.3 min (80 k-points, 8 steps) on 16 vCPUs (Intel Xeon).", "r²SCAN+rVV10 single point with band energies (12 atoms, 80 k-points, bands at 35 k-points): 43 s on 16 vCPUs (Intel Xeon).", "r²SCAN+rVV10 single point with band energies (12 atoms, 80 k-points, bands at 3 k-points): 61 s on 4 vCPUs (Intel Xeon).", "r²SCAN+rVV10+SOC single point with band energies, 2 runs (12 atoms, 36 k-points): 2.5 min (bands at 7 k-points) and 9.6 min (with a search for the band edges over many further k-points) on 16 vCPUs (Intel Xeon).", "Together these used 4.7 vCPU-hours."]}}